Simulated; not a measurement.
{"formula": "Na2PdRh2Se6", "space_group": "C2/m", "property": "electric field gradients and quadrupole couplings", "method": {"name": "r²SCAN", "program": "dft", "known_error": "In our tests on 74 crystals, 83 quadrupole couplings of various elements lay typically 10% from the measured ones, and within 25% four times in five, though small ones can be far off."}, "notes": ["The gradients are for atoms at rest. Vzz is the tensor's principal value of largest size. A coupling is the size of eQVzz/h, for the isotope's tabulated quadrupole moment Q (Stone, IAEA, INDC(NDS)-0833, 2021). A site's number counts its element's sites in the structure's order."], "caution": "Some of these results are doubtful; see the notes after them.", "structure": {"cell": {"a": 6.466, "b": 11.231, "c": 7.08, "beta": 107.39}, "sites": [["Na", "4g", 0, 0.163, 0], ["Pd", "2c", 0, 0, 0.5], ["Rh", "4h", 0, 0.3323, 0.5], ["Se", "4i", 0.2726, 0, 0.3075], ["Se", "8j", 0.2295, 0.168, 0.6892]], "relaxed_in": "r²SCAN", "starting_structure": "a calculated one from the Alexandria database"}, "values": {"sites": {"Na": {"Vzz_1e21_V_per_m2": -0.27, "asymmetry": 0.24, "Vzz_axis": "at 49° to its shortest bond (to Se)", "isotope": "23Na", "quadrupole_coupling_size_MHz": 0.67, "highest_NQR_line_MHz": 0.338}, "Pd": {"Vzz_1e21_V_per_m2": null}, "Rh": {"Vzz_1e21_V_per_m2": 3.14, "asymmetry": 0.37}, "Se1": {"Vzz_1e21_V_per_m2": 11.4, "asymmetry": 0.69}, "Se2": {"Vzz_1e21_V_per_m2": 9.53, "asymmetry": 0.89}}}, "ground_state": {"method": "r²SCAN", "program": "dft", "energy_above_hull_meV_per_atom": 21, "magnetic_order": "none"}, "notes_on_the_results": {"notes": ["In 10²¹ V/m², Vzz comes out as +3.74 (asymmetry 0.73) at Pd. That isn't given as a value, since it's what is left of large parts that cancel, on which our codes have disagreed.", "Where the asymmetry is near 1, Vzz's sign and axis say little.", "The remaining notes are on the crystal's structure and ground state.", "At its size, the gap in r²SCAN is typically 20 to 40% too narrow, by our tests, and can be under half the real one."]}, "run_times": {"this_property": ["r²SCAN single point with electric field gradients (11 atoms, 160 k-points): 31 s on 4 vCPUs (Intel Xeon)."]}}